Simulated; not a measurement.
{"formula": "FeSeS", "space_group": "P2_13", "property": "refractive index and optical absorption", "method": {"name": "r²SCAN by independent particles, moved to HSE06's gap, without excitons, local fields, phonons or spin–orbit coupling", "program": "dft"}, "notes": ["The onsets share the error of HSE06's gap. In our tests on eight compounds of Cr, Fe, Co or Ni without moments, HSE06's gap was always wider than the measured one, by 0.5 to 2.3 eV, about as much as it lay above plain r²SCAN's."], "caution": "Some of these results are doubtful; see the notes after them.", "structure": {"cell": {"a": 5.589}, "sites": [["Fe", "4a", 0.2589, 0.2589, 0.2589], ["Se", "4a", 0.629, 0.629, 0.629], ["S", "4a", 0.8677, 0.8677, 0.8677]], "relaxed_in": "r²SCAN", "starting_structure": "a calculated one from the Open Quantum Materials Database"}, "values": {"refractive_index_at_long_wavelengths": 3.59, "electronic_permittivity": 12.9, "refractive_index_at_589_nm": 4.09, "abbe_number": null, "onset_of_direct_absorption_at_1_per_μm_eV": 2.27, "onset_above_band_gap_eV": 0.43, "onset_of_direct_absorption_at_10_per_μm_eV": 2.74, "direct_absorption_at_589_nm_per_μm": 0.77, "efficiency_of_an_ideal_solar_cell_0.5_μm_thick_by_direct_absorption_percent": 17.8}, "ground_state": {"method": "r²SCAN", "program": "dft", "energy_above_hull_meV_per_atom": 52, "magnetic_order": "none"}, "notes_on_the_results": {"notes": ["The shift to HSE06's gap, of 1.11 eV, is probably set by d or f levels. It would then be false for the other transitions, and this spectrum far from the real one.", "Every transition is moved up by 1.11 eV, which makes the least direct gap 1.84 eV, as in HSE06. That is also its band gap.", "The transition across r²SCAN's least direct gap, at Γ, is weak: its Kane energy 2|p|²/m is 0.18 eV, as a mean over polarisations. That is summed over the 3 transitions within about 0.03 eV of the lowest. The first transition at that point whose mean Kane energy is 1 eV or more lies 0.73 eV higher.", "Direct absorption that is under 1 per μm, but can still matter in a thick piece, begins at the least direct gap of 1.84 eV.", "Up to 9 eV, the mean ε₂, smoothed by 0.1 eV, has peaks of 21 at 3.8 eV and 19 at 4.8 eV.", "Light of 589 nm lies above the direct gap, so the index there is the real part of a complex one, which we haven't tested and which can change fast with the wavelength. The index rises by 0.6185 from 656 to 486 nm, for an Abbe number of 5.0, which doesn't count, since the crystal absorbs at or near those wavelengths.", "Sunlight (AM1.5G) offers 18.6 mA/cm² above the band gap of 1.84 eV, of which a film 500 nm thick on a mirror, with no reflection at its front, absorbs 12.7. With only the radiative loss of a perfect absorber with that gap, a film's efficiency would be 17.8%. That is as uncertain as the absorption near the edge.", "The shift exceeds the gap that it corrects, so the strength of the absorption near the edge is uncertain.", "If this gap lies between the filled and the empty d levels of Fe, HSE06 may overstate it, since in pyrite it sets such levels over 1 eV farther apart than GW does (Zhang and Jiang, 2021, Front. Chem. 9, 747972). The onsets would then be too high, and the index too low.", "The remaining notes are on the crystal's structure and ground state.", "Another structure of this formula, one from Alexandria in space group P2_1/c, lies 25 meV per atom below the crystal.", "At its size, the gap in r²SCAN is typically 20 to 40% too narrow, by our tests, and can be under half the real one."], "on_the_method": {"known_error": "In our test on pyrite, in which so large a shift was set by d levels, this method put the edge of absorption over 1 eV too high."}}, "run_times": {"this_property": ["HSE06 single point with band energies (12 atoms, 5×5×5 k-mesh, bands at 4 k-points): 21 s on 16 vCPUs (AMD EPYC).", "r²SCAN single point with independent-particle optics (12 atoms, 250 k-points, 134 bands, k·p interpolation between the k-points): 98 s on 4 vCPUs (Intel Xeon).", "r²SCAN single point with independent-particle optics (12 atoms, 250 k-points, 1 k-point for the optics, 37 empty bands): 45 s on 4 vCPUs (Intel Xeon).", "Together these used 15 vCPU-minutes."]}}